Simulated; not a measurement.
{"material": "amorphous Sn₁₅Ge₁₂Se₇₃", "family": "infrared chalcogenide glasses", "design": {"base": "Se", "second": "Ge", "second_percent": 12, "third": "Sn", "third_percent": 15, "fourth": null, "fourth_percent": 0}, "nominal_atomic_percent": {"Ge": 12.0, "Se": 73.0, "Sn": 15.0}, "method": "A learned potential (a NEP) cooled 6 melts of about 100 atoms (starting temperature 1200 K) at 0.7 K/ps, under 0.3 GPa, and another, PET-MAD, annealed them. r²SCAN+rVV10 then relaxed each glass's atoms and volume at 0 K. The melts were cooled under a load, which was chosen to bring six trial glasses near their measured densities. So fast a quench leaves more disorder than a real glass has, and the composition may really crystallise or unmix. VASP then calculated the cells in r²SCAN+rVV10 at one k-point, without spin. A cell counts as relaxed if no force is over 0.15 eV/Å. A learned potential proposes how the ions follow a strain or a field, and directions in which it slides are pinned. That can leave one cell's modulus a fifth too high. The moduli are Voigt's averages, an upper bound. Neighbours are counted within 0.4 Å of the sum of their covalent radii but not across four-membered rings, and their means are over the atoms. The mean bond length averages each kind of bond's median. The formation energy is from the elements' crystals and molecules, whose runs had their own cutoff and k-meshes, with no correction. The electrons' responses are plain r²SCAN's. The spectrum is of independent electrons on a finer mesh, with the empty bands raised by HSE06's shift. Tauc's line is fitted where α is 100,000 to 400,000 per cm. The index is at 1550 nm, from that spectrum alone. The index leaves out the defects' absorption, below the Tauc gap or under 0.25 eV in r²SCAN. A nearly gapless cell's index can be a fifth from the others'.", "check_against_measurements": {"summary": "Against measurements on chalcogenide films and glasses, this method's mean error, and its root-mean-square error in a change, were: density 3% low and 4% (32 cases, and 1 with no value); Young's modulus 14% low and 20% (32 cases); index 7% high and 11% (18 cases); dielectric constant κ 4% high and 24% (8 cases, and 2 with no value); Tauc gap 22% low and 29% (27 cases). Over amorphous materials of all sorts, they were 1% high and 2% for 50 bond lengths, and 1% high and 13% for 53 coordination numbers. Between like materials the Tauc gap did no better than predicting no change. There were too few cases to judge dielectric constant κ. No formation energy or thermal conductivity was compared.", "properties": {"density": {"bar": "met", "least_change_taken_as_resolved": "10%"}, "Young's modulus": {"bar": "missed, with an error in a change of 20%, against a bar of 13% and 44% for predicting no change", "least_change_taken_as_resolved": "22%"}, "refractive index": {"bar": "missed, with an error in a change of 11%, against a bar of 3.5% and 22% for predicting no change", "least_change_taken_as_resolved": "13%"}, "mean bond length": {"bar": "missed, with an error in a change of 2.7% among films, against a bar of 2% and 22% for predicting no change", "least_change_taken_as_resolved": "4%"}, "mean coordination number": {"bar": "missed, with an error in a change of 13% (15% among films), against a bar of 10% and 69% for predicting no change", "least_change_taken_as_resolved": "17%"}}, "failed": {"Tauc gap, between like materials": "an error in a change of 29%, against a bar of 9% and 24% for predicting no change"}}, "remarks": ["Tauc's line is fitted to the cells' mean r²SCAN spectrum of independent electrons, raised by that much, where α is 100,000 to 400,000 cm⁻¹."], "density_g_per_cm3": {"mean": 4.568, "standard_error": 0.018, "cells": 6}, "youngs_modulus_gpa": {"mean": 16.929, "standard_error": 0.674, "cells": 6}, "refractive_index": {"mean": 2.72, "standard_error": 0.027, "cells": 4}, "static_dielectric_constant": {"mean": 11.939, "standard_error": 0.402, "cells": 4}, "tauc_gap_ev": {"mean": 1.225, "standard_error": 0.065, "cells": 4}, "mean_coordination": {"mean": 2.563, "standard_error": 0.019, "cells": 6}, "mean_bond_length_angstrom": {"mean": 2.469, "standard_error": 0.003, "cells": 6}, "formation_energy_ev_per_atom": {"mean": -0.188, "standard_error": 0.004, "cells": 6}, "reuss_lower_bound_on_youngs_modulus_gpa": 14.882, "neighbours": {"Ge": {"Se": {"number": 4.0, "median_distance_angstrom": 2.382}}, "Se": {"Ge": {"number": 0.658, "median_distance_angstrom": 2.382}, "Se": {"number": 0.607, "median_distance_angstrom": 2.358}, "Sn": {"number": 0.795, "median_distance_angstrom": 2.583}}, "Sn": {"Se": {"number": 3.867, "median_distance_angstrom": 2.583}}}, "spectrum": {"note": "Near and below the gap it includes the defect states that so fast a quench leaves.", "photon_energy_ev": [0.2, 0.7, 1.2, 1.7, 2.2, 2.7, 3.2, 3.7, 4.2], "epsilon_2": [0.0, 0.0, 0.062, 1.232, 3.347, 5.035, 6.067, 6.509, 6.831]}, "notes_on_the_results": {"remarks": ["HSE06's highest filled and lowest empty levels at Γ, which may be a defect's, lie 1.20, 1.32, 1.51, 1.22 eV apart in the cells. It puts the six levels on each side of the gap 0.51 eV further apart, on average, than r²SCAN does.", "The cells' own indices are 2.792, 2.707, 2.663, 2.715, and those cells' mean density is 4.553 g/cm³."]}, "run_times": ["melt and quench on a learned NEP in LAMMPS, and an anneal on PET-MAD-S 1.6, 6 runs (100 atoms): 1,253 to 1,322 s each on 4 vCPUs (AMD EPYC).", "r²SCAN+rVV10 relaxation in VASP, 6 runs (100 atoms): 561 to 1,603 s each on 16 vCPUs (AMD EPYC, Intel Xeon).", "r²SCAN response to a field in VASP, 4 runs (100 atoms): 1,561 to 3,301 s each on 16 vCPUs (AMD EPYC).", "r²SCAN+rVV10 force constants in VASP, 4 runs (100 atoms): 456 to 831 s each on 16 vCPUs (AMD EPYC).", "r²SCAN+rVV10 elastic constants in VASP, 6 runs (100 atoms): 679 to 1,385 s each on 16 vCPUs (AMD EPYC).", "HSE06 levels in VASP, 4 runs (100 atoms): 167 to 282 s each on 16 vCPUs (AMD EPYC).", "r²SCAN optical spectrum in VASP, 4 runs (100 atoms): 372 to 634 s each on 16 vCPUs (AMD EPYC)."]}